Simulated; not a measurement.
{"formula": "Cs2PaF7", "space_group": "C2/c", "property": "band gap", "method": {"name": "HSE06, without phonons or spin–orbit coupling, but for the values that name the coupling", "program": "dft", "known_error": "In our three tests on gaps that end in an empty f level, HSE06 without spin–orbit coupling lay 0 to 1.1 eV above the measured optical gap."}, "notes": ["The change that spin–orbit coupling makes to the gap is from HSE06 made self-consistent with it.", "Coordinates of k are in the reciprocal axes of the conventional cell.", "The remaining notes are on the crystal's structure and ground state.", "Few compounds of Pa have been made, so a missing competing phase is likelier than usual."], "values": {"band_gap_eV": 6.28, "gap_type": "direct", "valence_top_at": "Γ", "conduction_bottom_at": "Γ", "least_direct_gap_eV": 6.28, "band_gap_with_spin_orbit_eV": 6.01, "least_direct_gap_with_spin_orbit_eV": 6.01}, "structure": {"cell": {"a": 14.459, "b": 7.305, "c": 8.3, "beta": 122.63}, "sites": [["Cs", "8f", 0.1703, 0.0122, 0.1197], ["Pa", "4e", 0, 0.4693, 0.25], ["F", "4e", 0, 0.1653, 0.25], ["F", "8f", 0.0688, 0.3778, 0.0752], ["F", "8f", 0.1052, 0.3002, 0.7882], ["F", "8f", 0.1626, 0.38, 0.4725]], "relaxed_in": "r²SCAN", "starting_structure": "a measured one from the Crystallography Open Database"}, "ground_state": {"method": "r²SCAN", "program": "dft", "energy_above_hull_meV_per_atom": 0, "band_gap_eV": 4.61, "band_gap_with_spin_orbit_eV": 4.34, "magnetic_order": "none"}, "notes_on_the_results": {"notes": ["The conduction bands are as low at the zone-boundary point k = (0.5, 0.5, 0), to within 0.01 eV."]}, "run_times": {"this_property": ["HSE06 single point with band energies, 2 runs (20 atoms, 16 k-points): 78 s (bands at 1 k-point) and 1.9 min (bands at 5 k-points) on 16 vCPUs (AMD EPYC).", "HSE06+SOC single point with band energies (20 atoms, 16 k-points, bands at 1 k-point): 5.5 min on 32 vCPUs (AMD EPYC).", "Together these used 3.8 vCPU-hours."]}}